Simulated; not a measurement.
{"formula": "BaSrMgP2", "space_group": "Cmc2_1", "property": "large polarons", "method": {"name": "r²SCAN+rVV10, by Fröhlich's model and Feynman's solution of it, from the band masses, the Born charges and the vibrations at Γ, with the response to a field in r²SCAN", "program": "dft", "known_error": "In our tests on six simple semiconductors and halides, the electrons' coupling lay within 20% of the value that follows from measurements in five (listed by Devreese, arXiv:cond-mat/0004497) and was half of it in CuCl (whose measured phonon we took from memory), and holes, edges of d or f bands and compounds of Pb, Bi or Po weren't tested."}, "notes": ["Masses are in electron masses, at the polar phonons' energy from each band edge, and α is the Fröhlich coupling. The model leaves out short-range forces, which can trap a carrier whatever its α.", "Here k is in the reciprocal vectors of the cell that is given.", "The remaining notes are on the crystal's structure and ground state.", "The gap in r²SCAN+rVV10 is typically 20 to 30% too narrow, by our tests."], "caution": "Some of these results are doubtful; see the notes after them.", "values": {"electron_frohlich_coupling": 1.04, "electron_polaron_binding_meV": 36, "electron_polaron_mass_m_e": 0.64, "hole_frohlich_coupling": 1.23, "hole_polaron_binding_meV": 43, "hole_polaron_mass_m_e": 0.87, "mean_longitudinal_polar_phonon_meV": 34}, "structure": {"cell": {"a": 4.344, "b": 16.009, "c": 8.121}, "sites": [["Ba", "4a", 0, 0.054, 0], ["Sr", "4a", 0, 0.2009, 0.3403], ["Mg", "4a", 0, 0.4037, 0.1381], ["P", "4a", 0, 0.1785, 0.7039], ["P", "4a", 0, 0.4456, 0.8125]], "relaxed_in": "r²SCAN+rVV10", "starting_structure": "a calculated one, made by putting other elements into a structure from the Materials Project or the Crystallography Open Database and relaxing it with the learned potential PET-OMat"}, "ground_state": {"method": "r²SCAN+rVV10", "program": "dft", "energy_above_hull_meV_per_atom": 49, "magnetic_order": "none"}, "notes_on_the_results": {"notes": ["ε∞ is 7.36 and ε₀ is 14.7, and 1/ε∞ − 1/ε₀, as a mean over directions, is 0.0678. The longitudinal polar modes that screen most lie between 24 and 42 meV.", "Electrons, at the zone-boundary point k = (0, 1, 0): the conductivity mass is 0.52, and α uses ⟨√m⟩² = 0.58. Summed over the polar modes, α is 1.04, and with a mean phonon of 34 meV the length √(ħ/2mω) is 13.8 Å. The polaron is bound by 36.2 meV, and its mass is 0.64. With the band's anisotropy, the coupling is taken to add to the polaron's mass as α = 1.18 would in a round band. By direction and band, the masses run from about 0.27 to 1.0 or more, so one mass stands for them only roughly.", "Holes, at Γ: the conductivity mass is 0.65, and α uses ⟨√m⟩² = 0.81. Summed over the polar modes, α is 1.23, and with a mean phonon of 34 meV the length √(ħ/2mω) is 11.7 Å. The polaron is bound by 42.8 meV, and its mass is 0.87. With the band's anisotropy, the coupling is taken to add to the polaron's mass as α = 1.59 would in a round band. By direction and band, the masses run from about 0.27 to 1.7 or more, so one mass stands for them only roughly.", "With so narrow a calculated gap, ε∞ and a light band's mass can be far off, and the polarons' values with them.", "The remaining notes are on the crystal's structure and ground state.", "The crystal lies 49 meV per atom above another structure of this formula, one from OQMD in space group Cmc2_1 too but with its atoms arranged differently."]}, "run_times": {"this_property": ["r²SCAN+rVV10 finite-difference Γ-point phonons with their ground state (10 atoms, 48 k-points): 54 s on 16 vCPUs (Intel Xeon).", "r²SCAN DFPT permittivity and Born charges with their ground state (10 atoms, 48 k-points, further k-points of its own for the field's response): 23 s on 16 vCPUs (Intel Xeon).", "r²SCAN+rVV10 single point with band energies, 2 runs (10 atoms, 40 k-points, bands at 56 k-points): 8 to 11 s each on 16 vCPUs (Intel Xeon).", "r²SCAN+rVV10 single point with band energies (10 atoms, 40 k-points, bands at 5 k-points): 12 s on 4 vCPUs (Intel Xeon).", "Together these used 26 vCPU-minutes."]}}